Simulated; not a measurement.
{"material": "amorphous Zr₂Al₂O₇", "defect": "C in place of O", "method": "These results are calculated by density functional theory, in the hybrid HSE06 unless a key names another functional. The film is modelled by 6 periodic cells, with no surface, which were chosen from 8 for a low energy and a wide gap. First the learned potential PET-MAD-S 1.6 quenched them from the melt at about 60 K/ps, with springs to keep hot anions from pairing. r²SCAN then aged each by keeping whichever of over 100 local disturbances lowered it, and r²SCAN+rVV10 relaxed it to zero stress. Plain r²SCAN then relaxed its atoms once more. Each site is a random O atom of a cell. The film only relaxes about the defect, and isn't melted or annealed with it, so an impurity that was there during growth may be bonded otherwise. Our plane-wave PAW DFT code relaxed each charge at fixed volume and spin, first in r²SCAN (500 eV) from distorted starts and from the neighbouring charges' structures, and then in HSE06 (450 eV) from the best of those, at Γ. Spin–orbit coupling and zero-point motion are left out. Charged cells have Kumagai and Oba's correction, and vertical levels that of Gake et al., both in our own code, with the film's dielectric constants from perturbation theory in r²SCAN, at Γ in one to three of its cells.", "known_error": "In our tests, mostly on vacancies, H and main-group guests in oxides and nitrides, a site's thermodynamic level in HSE06 moved by 0.05 eV in VASP at the same structures (root mean square), by 0.2 in a cell four times as large, and by 0.2 with 60% more starts, which moved a mean of six sites by 0.1. Most hardly moved, and a few by 1 eV or more. Those starts moved HSE06's vertical levels by 0.4 eV, and formation energies in both HSE06 and r²SCAN by 0.2, apart from two sites in Si₃N₄. Where we compared them, HSE06's gaps of such cells lay from about 1.5 eV under measured ones (SiO₂ and AlN) to about 1 over (Nb₂O₅), so whether a level near an edge is in a real film's gap isn't settled.", "check_against_measurements": "In HSE06, eleven vertical levels in amorphous oxides were 0.9 eV from measured absorption, photoemission and detrapping energies (root mean square), which misses our bar of 0.6, though an absorption also has the attraction that these leave out. The error in a change was 1.2 eV, against 2.1 for predicting none. HSE06's thermodynamic levels in two silicate glasses failed against redox potentials in melts: under 80% of pairs were in order, and changes were worse than predicting none. A melt compensates each charge and these cells don't, and the errors follow the defect's charge, by about 1 eV for each unit.", "definitions": "A level is the Fermi level at which two relaxed charges are equal in energy, whatever barrier lies between them. A vertical level keeps the atoms of its first charge, and has no attraction between electron and hole. Each method's edges are its own highest filled and lowest empty levels of the same cell with nothing added. They can be tail states, and they and the film's own traps can lie on the miscoordinated atoms that a fast quench leaves. U is the level at which a charge gains an electron less that at which it loses one. It is given only at sites where every carrier is on or beside the defect, so its mean needn't be the difference of the mean levels. A carrier counts as spread if under about half of it lies in a sphere of 15 atoms' volume. So small a cell can't hold a shallow, hydrogen-like state. A state with no unpaired electron is spin-restricted. Each method has its own state of each charge, which is the lowest that it found, except that one with a spread carrier has to be 0.7 eV lower to count, and one with a carrier trapped elsewhere 0.5 eV. Charges that weren't tried can be lower, as the film itself can trap further carriers. A bond is any contact within 0.45 Å of the covalent radii's sum that no third atom bridges at over 80°. Formation energies have the Fermi level at the method's own valence edge, and exchange atoms with graphite and O₂ molecules. They leave out what the glass itself gained, where undoing the defect shows a gain.", "charges_tried": ["+2", "+1", "0", "−1", "−2"], "sites": 6, "levels": [{"charges": "+2/+1", "above_valence_edge_in_hse06_ev": {"mean": 2.88, "standard_deviation": 0.41, "sites": 6}, "below_conduction_edge_in_hse06_ev": {"mean": 2.39, "standard_deviation": 0.44, "sites": 6}, "above_valence_edge_by_site_in_hse06_ev": [2.67, 2.51, 2.75, 3.01, 2.7, 3.64], "above_valence_edge_in_r2scan_ev": {"mean": 2.0, "standard_deviation": 0.38, "sites": 6}}, {"charges": "+1/0", "above_valence_edge_in_hse06_ev": {"mean": 3.13, "standard_deviation": 0.38, "sites": 6}, "below_conduction_edge_in_hse06_ev": {"mean": 2.14, "standard_deviation": 0.52, "sites": 6}, "above_valence_edge_by_site_in_hse06_ev": [2.64, 2.82, 3.01, 3.22, 3.46, 3.63], "above_valence_edge_in_r2scan_ev": {"mean": 2.31, "standard_deviation": 0.35, "sites": 6}, "notes_on_hse06": ["At 1 of the 6 sites neither charge is the lowest anywhere in the gap."]}, {"charges": "0/−1", "above_valence_edge_in_hse06_ev": {"mean": 3.56, "standard_deviation": 0.57, "sites": 6}, "below_conduction_edge_in_hse06_ev": {"mean": 1.71, "standard_deviation": 0.43, "sites": 6}, "above_valence_edge_by_site_in_hse06_ev": [4.33, 3.54, 3.1, 4.05, 2.8, 3.56], "above_valence_edge_in_r2scan_ev": {"mean": 2.62, "standard_deviation": 0.52, "sites": 6}, "notes_on_hse06": ["At 1 of the 6 sites neither charge is the lowest anywhere in the gap."]}, {"charges": "−1/−2", "above_valence_edge_in_hse06_ev": {"mean": 3.46, "standard_deviation": 0.55, "sites": 6}, "below_conduction_edge_in_hse06_ev": {"mean": 1.81, "standard_deviation": 0.4, "sites": 6}, "above_valence_edge_by_site_in_hse06_ev": [3.73, 3.46, 2.92, 3.19, 3.06, 4.41], "above_valence_edge_in_r2scan_ev": {"mean": 2.7, "standard_deviation": 0.49, "sites": 6}}, {"charges": "+2/0", "above_valence_edge_in_hse06_ev": {"mean": 3.0, "standard_deviation": 0.37, "sites": 6}, "below_conduction_edge_in_hse06_ev": {"mean": 2.27, "standard_deviation": 0.46, "sites": 6}, "above_valence_edge_by_site_in_hse06_ev": [2.65, 2.67, 2.88, 3.11, 3.08, 3.64], "above_valence_edge_in_r2scan_ev": {"mean": 2.16, "standard_deviation": 0.34, "sites": 6}}, {"charges": "+1/−1", "above_valence_edge_in_hse06_ev": {"mean": 3.35, "standard_deviation": 0.25, "sites": 6}, "below_conduction_edge_in_hse06_ev": {"mean": 1.93, "standard_deviation": 0.25, "sites": 6}, "above_valence_edge_by_site_in_hse06_ev": [3.49, 3.18, 3.05, 3.63, 3.13, 3.59], "above_valence_edge_in_r2scan_ev": {"mean": 2.47, "standard_deviation": 0.26, "sites": 6}, "notes_on_hse06": ["At 1 of the 6 sites neither charge is the lowest anywhere in the gap."]}, {"charges": "0/−2", "above_valence_edge_in_hse06_ev": {"mean": 3.51, "standard_deviation": 0.47, "sites": 6}, "below_conduction_edge_in_hse06_ev": {"mean": 1.76, "standard_deviation": 0.28, "sites": 6}, "above_valence_edge_by_site_in_hse06_ev": [4.03, 3.5, 3.01, 3.62, 2.93, 3.98], "above_valence_edge_in_r2scan_ev": {"mean": 2.66, "standard_deviation": 0.44, "sites": 6}}, {"charges": "+2/−1", "above_valence_edge_in_hse06_ev": {"mean": 3.19, "standard_deviation": 0.28, "sites": 6}, "below_conduction_edge_in_hse06_ev": {"mean": 2.08, "standard_deviation": 0.29, "sites": 6}, "above_valence_edge_by_site_in_hse06_ev": [3.21, 2.96, 2.95, 3.42, 2.99, 3.61], "above_valence_edge_in_r2scan_ev": {"mean": 2.31, "standard_deviation": 0.28, "sites": 6}}, {"charges": "+1/−2", "above_valence_edge_in_hse06_ev": {"mean": 3.38, "standard_deviation": 0.32, "sites": 6}, "below_conduction_edge_in_hse06_ev": {"mean": 1.89, "standard_deviation": 0.23, "sites": 6}, "above_valence_edge_by_site_in_hse06_ev": [3.57, 3.27, 3.01, 3.48, 3.11, 3.86], "above_valence_edge_in_r2scan_ev": {"mean": 2.55, "standard_deviation": 0.31, "sites": 6}}], "vertical_levels": [{"from_charge": "+2", "to_charge": "+1", "above_valence_edge_in_hse06_ev": {"mean": 4.18, "standard_deviation": 0.22, "sites": 4}, "below_conduction_edge_in_hse06_ev": {"mean": 1.08, "standard_deviation": 0.29, "sites": 4}, "above_valence_edge_by_site_in_hse06_ev": [4.15, 4.32, 4.37, null, 3.87, null], "notes_on_hse06": ["At 2 of the 6 sites there is no value, as a carrier lay away from the defect, the orbital nearest the gap wasn't the defect's, the changed state wasn't found on it, or a calculation failed. The mean leaves such sites out."]}, {"from_charge": "+1", "to_charge": "+2", "above_valence_edge_in_hse06_ev": {"mean": 1.39, "standard_deviation": 0.43, "sites": 6}, "below_conduction_edge_in_hse06_ev": {"mean": 3.88, "standard_deviation": 0.5, "sites": 6}, "above_valence_edge_by_site_in_hse06_ev": [1.19, 0.89, 1.42, 1.22, 1.46, 2.15]}, {"from_charge": "+1", "to_charge": "0", "above_valence_edge_in_hse06_ev": {"mean": 4.48, "standard_deviation": 0.62, "sites": 6}, "below_conduction_edge_in_hse06_ev": {"mean": 0.79, "standard_deviation": 0.7, "sites": 6}, "above_valence_edge_by_site_in_hse06_ev": [3.76, 4.1, 4.6, 4.33, 4.52, 5.59], "notes_on_hse06": ["At 1 of the 6 sites it lies within the conduction band."]}, {"from_charge": "0", "to_charge": "+1", "above_valence_edge_in_hse06_ev": {"mean": 1.72, "standard_deviation": 0.4, "sites": 6}, "below_conduction_edge_in_hse06_ev": {"mean": 3.55, "standard_deviation": 0.48, "sites": 6}, "above_valence_edge_by_site_in_hse06_ev": [1.52, 1.57, 1.08, 2.08, 2.06, 2.0]}, {"from_charge": "0", "to_charge": "−1", "above_valence_edge_in_hse06_ev": {"mean": 5.71, "sites": 1}, "below_conduction_edge_in_hse06_ev": {"mean": -0.17, "sites": 1}, "above_valence_edge_by_site_in_hse06_ev": [5.71, null, null, null, null, null], "notes_on_hse06": ["At 1 of the 6 sites it lies within the conduction band.", "At 5 of the 6 sites there is no value, as a carrier lay away from the defect, the orbital nearest the gap wasn't the defect's, the changed state wasn't found on it, or a calculation failed. The mean leaves such sites out."]}, {"from_charge": "−1", "to_charge": "0", "above_valence_edge_in_hse06_ev": {"mean": 1.58, "standard_deviation": 0.29, "sites": 6}, "below_conduction_edge_in_hse06_ev": {"mean": 3.69, "standard_deviation": 0.22, "sites": 6}, "above_valence_edge_by_site_in_hse06_ev": [2.02, 1.39, 1.28, 1.72, 1.35, 1.74]}, {"from_charge": "−1", "to_charge": "−2", "above_valence_edge_in_hse06_ev": {"mean": 4.67, "standard_deviation": 0.53, "sites": 6}, "below_conduction_edge_in_hse06_ev": {"mean": 0.6, "standard_deviation": 0.41, "sites": 6}, "above_valence_edge_by_site_in_hse06_ev": [4.87, 4.53, 4.17, 4.94, 4.04, 5.47], "notes_on_hse06": ["At 1 of the 6 sites it lies within the conduction band."]}, {"from_charge": "−2", "to_charge": "−1", "above_valence_edge_in_hse06_ev": {"mean": 2.34, "standard_deviation": 0.56, "sites": 6}, "below_conduction_edge_in_hse06_ev": {"mean": 2.93, "standard_deviation": 0.42, "sites": 6}, "above_valence_edge_by_site_in_hse06_ev": [2.62, 2.38, 1.74, 1.96, 2.06, 3.29]}], "u_by_charge_in_hse06_ev": {"+1": {"mean": 0.25, "standard_deviation": 0.29, "sites": 6}, "0": {"mean": 0.43, "standard_deviation": 0.83, "sites": 6}, "−1": {"mean": -0.1, "standard_deviation": 0.61, "sites": 6}}, "states_in_hse06": [{"charge": "+2", "sites_by_where_its_carriers_lie": {"on or beside the defect": 6}, "sites_where_it_is_the_lowest_of_the_charges_tried_somewhere_in_the_gap": 6, "sites_by_unpaired_electrons": {"0": 5, "2": 1}, "sites_by_element_with_most_spin": {"C": 1}, "sites_with_a_new_bond_between_anions": {"C–O": 6}, "spin_on_the_added_C_where_the_state_has_unpaired_electrons": {"mean": 0.98, "sites": 1}, "bonds_of_the_added_C": {"Zr": {"mean_number": 1.5, "mean_length_angstrom": 2.36}, "O": {"mean_number": 1.3, "mean_length_angstrom": 1.38}, "Al": {"mean_number": 0.7, "mean_length_angstrom": 2.07}}, "formation_energy_in_r2scan_ev": {"mean": 3.88, "standard_deviation": 0.79, "sites": 6}}, {"charge": "+1", "sites_by_where_its_carriers_lie": {"on or beside the defect": 6}, "sites_where_it_is_the_lowest_of_the_charges_tried_somewhere_in_the_gap": 4, "sites_by_unpaired_electrons": {"1": 6}, "sites_by_element_with_most_spin": {"C": 6}, "sites_with_a_new_bond_between_anions": {"C–O": 6}, "spin_on_the_added_C_where_the_state_has_unpaired_electrons": {"mean": 0.6, "standard_deviation": 0.05, "sites": 6}, "bonds_of_the_added_C": {"Zr": {"mean_number": 2.2, "mean_length_angstrom": 2.29}, "O": {"mean_number": 1.0, "mean_length_angstrom": 1.39}, "Al": {"mean_number": 0.7, "mean_length_angstrom": 2.1}}, "formation_energy_in_r2scan_ev": {"mean": 5.88, "standard_deviation": 0.6, "sites": 6}}, {"charge": "0", "sites_by_where_its_carriers_lie": {"on or beside the defect": 6}, "sites_where_it_is_the_lowest_of_the_charges_tried_somewhere_in_the_gap": 4, "sites_by_unpaired_electrons": {"0": 6}, "sites_with_a_new_bond_between_anions": {"C–O": 6}, "bonds_of_the_added_C": {"Zr": {"mean_number": 2.3, "mean_length_angstrom": 2.25}, "O": {"mean_number": 1.0, "mean_length_angstrom": 1.52}, "Al": {"mean_number": 1.0, "mean_length_angstrom": 2.09}}, "formation_energy_in_r2scan_ev": {"mean": 8.2, "standard_deviation": 0.75, "sites": 6}}, {"charge": "−1", "sites_by_where_its_carriers_lie": {"on or beside the defect": 6}, "sites_where_it_is_the_lowest_of_the_charges_tried_somewhere_in_the_gap": 1, "sites_by_unpaired_electrons": {"1": 6}, "sites_by_element_with_most_spin": {"C": 6}, "spin_on_the_added_C_where_the_state_has_unpaired_electrons": {"mean": 0.71, "standard_deviation": 0.05, "sites": 6}, "bonds_of_the_added_C": {"Zr": {"mean_number": 2.5, "mean_length_angstrom": 2.25}, "Al": {"mean_number": 1.0, "mean_length_angstrom": 2.03}}, "formation_energy_in_r2scan_ev": {"mean": 10.82, "standard_deviation": 0.41, "sites": 6}}, {"charge": "−2", "sites_where_it_is_the_lowest_of_the_charges_tried_somewhere_in_the_gap": 6, "sites_by_unpaired_electrons": {"0": 6}, "bonds_of_the_added_C": {"Zr": {"mean_number": 2.5, "mean_length_angstrom": 2.15}, "Al": {"mean_number": 1.0, "mean_length_angstrom": 1.96}}, "formation_energy_in_r2scan_ev": {"mean": 13.52, "standard_deviation": 0.82, "sites": 6}}], "film": {"cells": 6, "atoms_in_a_cell": {"Al": 20, "O": 70, "Zr": 20}, "atoms_of_all_its_cells_by_number_of_bonds_in_r2scan": {"Al": {"4": 47, "5": 56, "6": 17}, "O": {"2": 7, "3": 295, "4": 111, "5": 7}, "Zr": {"5": 6, "6": 38, "7": 58, "8": 18}}, "density_in_r2scan_rvv10_g_per_cm3": 4.6, "static_dielectric_constant_in_r2scan": 15.85, "electronic_dielectric_constant_in_r2scan": 3.96, "gap_in_hse06_ev": 5.27, "gap_in_r2scan_ev": 4.08, "cells_found_to_trap_one_hole_stably_with_nothing_added_in_hse06": "6 of 6", "level_of_that_hole_above_valence_edge_in_hse06_ev": {"mean": 0.92, "standard_deviation": 0.11, "sites": 6}, "cells_found_to_trap_one_electron_stably_with_nothing_added_in_hse06": "6 of 6", "level_of_that_electron_above_valence_edge_in_hse06_ev": {"mean": 4.69, "standard_deviation": 0.18, "sites": 6}}, "run_times": ["a batch of r²SCAN relaxations in our DFT code, 181 runs (110 atoms): 10 to 1,195 s each on 16 vCPUs (AMD EPYC, Intel Xeon).", "a batch of HSE06 relaxations in our DFT code, 44 runs (2 to 110 atoms): 22 to 376 s each on 16 vCPUs (AMD EPYC).", "a batch of HSE06 single points in our DFT code, 6 runs (110 atoms): 248 to 541 s each on 16 vCPUs (AMD EPYC)."]}